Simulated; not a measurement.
{"formula": "La5Pd5Zn2", "space_group": "C2/m", "property": "electric field gradients and quadrupole couplings", "method": {"name": "r²SCAN", "program": "our DFT code", "known_error": "In our tests on 74 crystals, 83 quadrupole couplings of various elements lay typically 10% from the measured ones, and within 25% four times in five, though small ones can be far off."}, "notes": ["The gradients are for atoms at rest. Vzz is the tensor's principal value of largest size. A coupling is the size of eQVzz/h, for the isotope's tabulated quadrupole moment Q (Stone, IAEA, INDC(NDS)-0833, 2021). A site's number counts its element's sites in the structure's order."], "caution": "Some of these results are doubtful; see the notes after them.", "values": {"sites": {"La1": {"Vzz_1e21_V_per_m2": -3.03, "asymmetry": 0.86, "Vzz_axis": "at 86° to its shortest bond (to Pd)", "isotope": "139La", "quadrupole_coupling_size_MHz": 15.1, "highest_NQR_line_MHz": 2.98}, "La2": {"Vzz_1e21_V_per_m2": 6.15, "asymmetry": 0.13, "Vzz_axis": "at 62° to its shortest bond (to Pd)", "isotope": "139La", "quadrupole_coupling_size_MHz": 30.6, "highest_NQR_line_MHz": 6.55}, "La3": {"Vzz_1e21_V_per_m2": -3.27, "asymmetry": 0.81, "Vzz_axis": "towards a neighbouring Zn", "isotope": "139La", "quadrupole_coupling_size_MHz": 16.3, "highest_NQR_line_MHz": 3.25}, "Pd1": {"Vzz_1e21_V_per_m2": -18.3, "asymmetry": 0.13, "isotope": "105Pd", "quadrupole_coupling_size_MHz": 291, "highest_NQR_line_MHz": 87.1}, "Pd2": {"Vzz_1e21_V_per_m2": -13.9, "asymmetry": 0.52, "isotope": "105Pd", "quadrupole_coupling_size_MHz": 222, "highest_NQR_line_MHz": 63.5}, "Pd3": {"Vzz_1e21_V_per_m2": -12.6, "asymmetry": 0.37, "isotope": "105Pd", "quadrupole_coupling_size_MHz": 201, "highest_NQR_line_MHz": 58.9}, "Zn": {"Vzz_1e21_V_per_m2": 8.06, "asymmetry": 0.43, "isotope": "67Zn", "quadrupole_coupling_size_MHz": 23.8, "highest_NQR_line_MHz": 6.9}}}, "structure": {"cell": {"a": 15.587, "b": 4.085, "c": 11.442, "beta": 127.25}, "sites": [["La", "2a", 0, 0, 0], ["La", "4i", 0.0987, 0, 0.4211], ["La", "4i", 0.1929, 0, 0.8251], ["Pd", "2d", 0, 0.5, 0.5], ["Pd", "4i", 0.271, 0, 0.3325], ["Pd", "4i", 0.4408, 0, 0.1446], ["Zn", "4i", 0.351, 0, 0.7383]], "relaxed_in": "r²SCAN", "starting_structure": "a calculated one from the Alexandria database"}, "ground_state": {"method": "r²SCAN", "program": "our DFT code", "energy_above_hull_meV_per_atom": 60, "magnetic_order": "none"}, "notes_on_the_results": {"notes": ["The gradient at Pd1, Pd2 and Pd3 is what is left of large parts that cancel. In our repeats of gradients over 0.3 × 10²¹ V/m² that passed our other checks, our DFT code's and VASP's sizes differed by over a quarter at 3 of 36 sites of Pd and 12 of 55 of Pt.", "At Pd1, Pd2, Pd3 and Zn, a coarser mesh of k-points may change the gradient by up to a quarter, or by 0.04 × 10²¹ V/m² where it is small.", "Where the asymmetry is near 1, Vzz's sign and axis say little."]}, "run_times": {"this_property": ["Our DFT code, r²SCAN single point with electric field gradients, 2 runs (12 atoms): 19 s (735 k-points) and 22 s (375 k-points) on 16 vCPUs (AMD EPYC)."]}}